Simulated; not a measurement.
{"formula": "IrPdZn6", "space_group": "Pmm2", "property": "relaxed structure and formation energy", "method": {"name": "r²SCAN", "program": "dft", "known_error": "On alloys and other crystals with few anions or none in our tests, it missed measured formation enthalpies by 0.05 eV per atom and volumes by 1.5% on average. Its competing phases and elements may have used any of our builds. Put on one zero, their energies agreed within 0.13 meV per atom in nine of ten, but about one magnetic run in fifty ended in another state."}, "notes": ["A learned potential took the relaxation's first steps, and DFT finished it. No distortion of lower symmetry was looked for, except any that an order of spins or orbitals brings, so the crystal may be unstable against one.", "The values with spin–orbit coupling rest on a further run, with no atom moved. All the others leave it out.", "The hull is built from a list of measured and predicted phases of these elements, in the same method. Most of those were relaxed by a learned potential and then loosely by DFT, which in a few left the potential's cell as it was.", "In our tests the cohesive energies of 22 transition metals missed by 0.4 eV per atom on average, and a compound carries its elements' errors in proportion.", "The states at the Fermi level are averaged over about 0.1 eV.", "A label such as Zn1 counts that element's sites, in the structure's order.", "The formation energy is relative to fcc Ir, fcc Pd (ferromagnetic in r²SCAN, unlike the real metal; the moments lower that metal by about 10 meV per Pd atom) and hcp Zn.", "Our list of phases has no other structure of this formula, so none was compared."], "values": {"formation_energy_eV_per_atom": -0.312, "energy_above_hull_meV_per_atom": 14, "cohesive_energy_eV_per_atom": 2.82, "band_gap_eV": 0.0, "states_at_fermi_level_per_eV_per_atom": 0.29, "unenhanced_sommerfeld_coefficient_mJ_per_K2_per_mol_of_atoms": 0.69, "density_g_per_cm3": 10.42, "volume_Å3_per_atom": 13.77, "magnetic_order": "none", "formation_energy_with_spin_orbit_eV_per_atom": -0.306, "band_gap_with_spin_orbit_eV": 0.0, "states_at_fermi_level_with_spin_orbit_per_eV_per_atom": 0.3, "dimensions_of_bonding": 3, "is_polar": true, "nearest_neighbours_Å": {"Zn–Zn": 2.56, "Ir–Zn": 2.6, "Pd–Zn": 2.63}, "neighbours": {"Ir": "12 Zn at 2.60 to 2.76 Å [anticuboctahedron]", "Pd": "12 Zn at 2.63 to 2.78 Å [anticuboctahedron]", "Zn1": "2 Pd at 2.63 Å, 2 Ir at 2.65 Å and 8 Zn (4 at 2.69, 2 at 2.73 and 2 at 2.83 Å) [anticuboctahedron]", "Zn2": "2 Ir at 2.60 Å, 2 Pd at 2.65 Å and 8 Zn (2 at 2.67, 4 at 2.69 and 2 at 2.86 Å) [anticuboctahedron]", "Zn3": "8 Zn at 2.56 to 2.83 Å, 2 Pd at 2.68 Å and 2 Ir at 2.71 and 2.76 Å [anticuboctahedron]", "Zn4": "8 Zn at 2.62 to 2.86 Å, 2 Ir at 2.67 Å and 2 Pd at 2.72 and 2.78 Å [anticuboctahedron]"}, "shortest_distances_of_other_pairs_Å": {"Ir–Pd": 3.77}, "lowest_mixture_of_other_formulas": [{"formula": "PdZn3", "space_group": "I4/mmm", "share_of_atoms": 0.5, "formation_energy_eV_per_atom": -0.376, "structure_is_from": "the Materials Project"}, {"formula": "Ir3Zn10", "space_group": "Cm", "share_of_atoms": 0.375, "formation_energy_eV_per_atom": -0.266, "structure_is_by_analogy": true}, {"formula": "Ir4Zn9", "space_group": "I4/mmm", "share_of_atoms": 0.125, "formation_energy_eV_per_atom": -0.305, "structure_is_from": "our own calculations"}], "energy_above_that_mixture_meV_per_atom": 14}, "structure": {"cell": {"a": 4.301, "b": 5.289, "c": 4.842}, "sites": [["Ir", "1a", 0, 0, 0], ["Pd", "1d", 0.5, 0.5, 0.331], ["Zn", "1b", 0, 0.5, 0.0176], ["Zn", "1c", 0.5, 0, 0.3027], ["Zn", "2g", 0, 0.242, 0.5057], ["Zn", "2h", 0.5, 0.2528, 0.8243]], "relaxed_in": "r²SCAN", "before_relaxation": {"source": "a calculated one from the Open Quantum Materials Database", "space_group": "Pmm2", "cell": {"a": 4.351, "b": 5.345, "c": 4.874}, "sites": [["Ir", "1a", 0, 0, 0], ["Pd", "1d", 0.5, 0.5, 0.335], ["Zn", "1b", 0, 0.5, 0.0232], ["Zn", "1c", 0.5, 0, 0.3068], ["Zn", "2g", 0, 0.2426, 0.5081], ["Zn", "2h", 0.5, 0.2522, 0.8275]]}}, "notes_on_the_results": {"notes": ["No lower state came from starting with parallel or opposed spins."]}, "run_times": {"relaxation_and_ground_state": ["The learned potential PET-MAD, first guess at the structure, which DFT may not use (8 atoms): 9 s on 4 vCPUs (AMD EPYC).", "r²SCAN single point, 10 runs (8 atoms): from 11 s (300 k-points, light settings) to 32 s (784 k-points) on 4 vCPUs (AMD EPYC), summing to 3.0 min.", "r²SCAN single point, 4 runs (16 atoms, spin-polarised, light settings): from 15 s (160 k-points) to 18 s (168 k-points) on 16 vCPUs (AMD EPYC), summing to 67 s.", "r²SCAN relaxation (8 atoms, 336 k-points, 5 steps): 12 s on 16 vCPUs (AMD EPYC).", "r²SCAN single point with band energies (8 atoms, 420 k-points, bands at 330 k-points): 14 s on 16 vCPUs (AMD EPYC).", "r²SCAN single point with density of states (8 atoms, 216 k-points, 1,728-point k-mesh for the density of states): 12 s on 16 vCPUs (AMD EPYC).", "r²SCAN+SOC single point with density of states (8 atoms, 216 k-points, 1,728-point k-mesh for the density of states): 42 s on 16 vCPUs (AMD EPYC).", "Together these used 52 vCPU-minutes."]}}